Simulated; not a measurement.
{"formula": "La4CoPd3", "space_group": "Pmm2", "property": "Bader charges", "method": {"name": "r²SCAN, with Bader's analysis of the density", "program": "our DFT code", "known_error": "In our tests on over 100 crystals, our DFT code's and VASP's mean charges of an element differed by 0.01 e in the median, and by about 0.3 e at most, in perchlorates, where our DFT code's match a calculation with all the electrons."}, "notes": ["Sites are numbered by element in the order of the structure's list, and are given only where an element's atoms differ by 0.05 e or more.", "A Bader charge is not an oxidation state: in a salt it's usually smaller, and in an alloy it also counts how the atoms share the space.", "Our own script averages the atoms' charges, and gives any maximum of the density on a bond between two like atoms of a non-metal or metalloid to those atoms.", "Electrons between the atoms, as in an electride, count as an atom's unless the density has a maximum there.", "The remaining notes are on the crystal's structure and ground state.", "r²SCAN puts the magnetic metals Cr, Fe and Co too low in energy beside many of their compounds, so one that has been made can seem unstable, most of all where that element is among its competing phases.", "r²SCAN can give a metal moments that are too large, or that the real one lacks, and can choose the wrong order."], "values": {"mean_charges_e": {"La": 1.28, "Co": -1.12, "Pd": -1.34}, "charges_of_unlike_sites_e": {"La1": 1.25, "La2": 1.39, "La3": 1.31, "La4": 1.19, "Pd1": -1.41, "Pd2": -1.31, "Pd3": -1.29}, "mean_basin_volumes_Å3": {"La": 23.7, "Co": 23.3, "Pd": 27.2}}, "structure": {"cell": {"a": 3.911, "b": 4.659, "c": 10.94}, "sites": [["La", "1a", 0, 0, 0], ["La", "1b", 0, 0.5, 0.2822], ["La", "1c", 0.5, 0, 0.523], ["La", "1d", 0.5, 0.5, 0.7873], ["Co", "1a", 0, 0, 0.7415], ["Pd", "1b", 0, 0.5, 0.5665], ["Pd", "1c", 0.5, 0, 0.2356], ["Pd", "1d", 0.5, 0.5, 0.0673]], "relaxed_in": "r²SCAN", "starting_structure": "a calculated one from the Alexandria database"}, "ground_state": {"method": "r²SCAN", "program": "our DFT code", "energy_above_hull_meV_per_atom": 54, "magnetic_order": "antiferromagnetic"}, "run_times": {"this_property": ["Our DFT code, r²SCAN single point with Bader charges (16 atoms, 216 k-points, spin-polarised): 2.0 min on 16 vCPUs (AMD EPYC)."]}}